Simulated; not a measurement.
{"formula": "Ni14IrPt", "space_group": "Amm2", "property": "orbital make-up of the electronic states", "method": {"name": "r²SCAN, with Löwdin's projections of the states", "program": "our DFT code", "known_error": "In our tests on 61 crystals, our DFT code and VASP agreed within 0.05 eV on a centre and 1 point on a share nine times in ten, but another choice of orbitals often changes a share by 10 to 60% of itself, and typically moves a centre by 0.1 eV, or by 0.3 for an early metal's d and 0.7 for a metal's p."}, "notes": ["Our DFT code projects the states on free atoms' orbitals, made orthogonal by Löwdin's method, and our own script averages over energy, so counts and shares are approximate.", "A shell's centre is the mean energy of the middle 80% of its filled states, over all its element's atoms, and its marks are the means around their 10% and 90% points. Its count includes its share of the bonds, so a formally empty shell has one too.", "Energies are from the Fermi level, and states are counted down to −12 eV. A shell may have gaps between its marks, so its centre is a mean and needn't be a level. Weight in a distant band can pull a mark far out, and the centre too.", "Densities of states are of both spins, and are converged to about 5%, except beside narrow peaks and in dips. Those at the Fermi level are averaged over about 0.1 eV, so beside a steep edge they take in its tail.", "The rest of the states lies in shells that aren't named, such as most elements' outer s, or in no orbital, as between the atoms. Most metals' empty p shells aren't projected on, so their neighbours' counts and shares take in part of that weight.", "These states are calculated without spin–orbit coupling, which would split Ir 5d and Pt 5d.", "The remaining notes are on the crystal's structure and ground state.", "r²SCAN can give a metal moments that are too large, or that the real one lacks, and can choose the wrong order."], "values": {"filled_shells": {"Ni 3d": {"electrons_per_atom": 8.8, "centre_eV": -2.27, "lower_mark_eV": -4.3, "upper_mark_eV": -0.7}, "Ir 5d": {"electrons_per_atom": 8.1, "centre_eV": -3.63, "lower_mark_eV": -6.2, "upper_mark_eV": -0.6}, "Pt 5d": {"electrons_per_atom": 9.0, "centre_eV": -4.44, "lower_mark_eV": -6.4, "upper_mark_eV": -1.1}}, "states_at_the_fermi_level_per_eV_per_atom": 1.05, "mean_states_per_eV_per_atom_in_ranges_from_the_fermi_level": {"−1.5 to 0 eV": 1.8, "−0.3 to 0 eV": 1.14, "0 to 0.3 eV": 0.91, "0 to 1.5 eV": 0.7}, "shares_at_the_fermi_level_percent": {"Ni 3d": 84, "Ir 5d": 5, "Pt 5d": 3, "the rest": 8}, "states_at_the_fermi_level_per_eV_per_atom_of_its_element": {"Ni 3d": 1.01, "Ir 5d": 0.85, "Pt 5d": 0.52}}, "structure": {"cell": {"a": 8.174, "b": 5.098, "c": 8.643}, "sites": [["Ni", "2a", 0, 0, -0.0004], ["Ni", "2a", 0, 0, 0.5], ["Ni", "4c", 0.2427, 0, 0.1663], ["Ni", "4c", 0.2453, 0, 0.6674], ["Ni", "4d", 0, 0.2492, 0.75], ["Ni", "4e", 0.5, 0.2494, 0.5874], ["Ni", "8f", 0.242, 0.2477, 0.9199], ["Ir", "2b", 0.5, 0, 0.8387], ["Pt", "2b", 0.5, 0, 0.3384]], "relaxed_in": "r²SCAN", "starting_structure": "a calculated one from the Alexandria database"}, "ground_state": {"method": "r²SCAN", "program": "our DFT code", "energy_above_hull_meV_per_atom": 43, "magnetic_order": "ferromagnetic"}, "notes_on_the_results": {"notes": ["Within 1.5 eV of the Fermi level the density of states, per eV and atom and averaged over about 0.1 eV, is highest (2.94) at the lower end of that range. Within 1.5 eV of the Fermi level it is lowest (0.31) at the upper end of that range."]}, "run_times": {"this_property": ["Our DFT code, r²SCAN single point with density of states (16 atoms, 320 k-points, 1,800-point k-mesh for the density of states, spin-polarised): 8.2 min on 16 vCPUs (Intel Xeon)."]}}